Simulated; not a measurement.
{"formula": "TiNiPt2", "space_group": "I4/mmm", "property": "relaxed structure and formation energy", "method": {"name": "r²SCAN", "program": "our DFT code", "known_error": "On alloys and other crystals with few anions or none in our tests, it missed measured formation enthalpies by 0.05 eV per atom and volumes by 1.5% on average. Its competing phases and elements may have used any of our builds. Put on one zero, their energies agreed within 0.13 meV per atom in nine of ten, but about one magnetic run in fifty ended in another state."}, "notes": ["A learned potential took the relaxation's first steps, and DFT finished it. No distortion of lower symmetry was looked for, except any that an order of spins or orbitals brings, so the crystal may be unstable against one.", "The values with spin–orbit coupling rest on a further run, with no atom moved. All the others leave it out. In our tests on six compounds, our DFT code and VASP differed by 0.01 eV per atom on average in the coupling's effect on the formation energy.", "The hull is built from a list of measured and predicted phases of these elements, in the same method. Most of those were relaxed by a learned potential and then loosely by DFT, which in a few left the potential's cell as it was.", "In our tests the cohesive energies of 22 transition metals missed by 0.4 eV per atom on average, and a compound carries its elements' errors in proportion.", "The states at the Fermi level are averaged over about 0.1 eV.", "The formation energy is relative to ω-Ti (lower in r²SCAN than its usual form), ferromagnetic fcc Ni and fcc Pt."], "structure": {"cell": {"a": 3.856, "c": 7.517}, "sites": [["Ti", "2a", 0, 0, 0], ["Ni", "2b", 0, 0, 0.5], ["Pt", "4d", 0, 0.5, 0.25]], "relaxed_in": "r²SCAN", "before_relaxation": {"source": "a calculated one from the Alexandria database", "space_group": "I4/mmm", "cell": {"a": 3.885, "c": 7.593}, "sites": [["Ti", "2a", 0, 0, 0], ["Ni", "2b", 0, 0, 0.5], ["Pt", "4d", 0, 0.5, 0.25]]}}, "values": {"formation_energy_eV_per_atom": -0.801, "energy_above_hull_meV_per_atom": 19, "cohesive_energy_eV_per_atom": 5.98, "band_gap_eV": 0.0, "states_at_fermi_level_per_eV_per_atom": 0.54, "unenhanced_sommerfeld_coefficient_mJ_per_K2_per_mol_of_atoms": 1.28, "density_g_per_cm3": 14.76, "volume_Å3_per_atom": 13.97, "magnetic_order": "none", "formation_energy_with_spin_orbit_eV_per_atom": -0.791, "band_gap_with_spin_orbit_eV": 0.0, "states_at_fermi_level_with_spin_orbit_per_eV_per_atom": 0.56, "dimensions_of_bonding": 3, "is_polar": false, "nearest_neighbours_Å": {"Ni–Pt": 2.69, "Ti–Pt": 2.69}, "neighbours": {"Ti": "8 Pt at 2.69 Å and 4 Ni at 2.73 Å [cuboctahedron]", "Ni": "8 Pt at 2.69 Å and 4 Ti at 2.73 Å [cuboctahedron]", "Pt": "4 Ti at 2.69 Å, 4 Ni at 2.69 Å and 4 Pt at 2.73 Å [cuboctahedron]"}, "shortest_distances_of_other_pairs_Å": {"Ti–Ti": 3.86, "Ni–Ni": 3.86}, "lowest_mixture_of_other_formulas": [{"formula": "Ti2Ni3Pt3", "space_group": "Pmmm", "share_of_atoms": 0.5, "formation_energy_eV_per_atom": -0.738, "structure_is_from": "Alexandria"}, {"formula": "Ti2NiPt5", "space_group": "Pbam", "share_of_atoms": 0.5, "formation_energy_eV_per_atom": -0.87, "structure_is_from": "Alexandria"}], "energy_above_that_mixture_meV_per_atom": 3}, "notes_on_the_results": {"notes": ["The crystal lies 19 meV per atom above another structure of this formula, one from Alexandria in space group P4/mmm. That structure has a formation energy of −0.821 eV per atom and 13.9 Å³ per atom, and is listed with 4 atoms in its primitive cell. On its own mesh of k-points, that structure's gap is zero in r²SCAN.", "No lower state came from starting with parallel or opposed spins."]}, "run_times": {"relaxation_and_ground_state": ["The learned potential PET-OMat, first guess at the structure, which DFT may not use (4 atoms): 6 s on 4 vCPUs (AMD EPYC).", "Our DFT code, r²SCAN single point, 8 runs: from 5 s (4 atoms, 600 k-points, spin-polarised, light settings) to 29 s (8 atoms, 300 k-points, spin-polarised, light settings) on 4 vCPUs, summing to 94 s.", "Our DFT code, r²SCAN relaxation (4 atoms, 800 k-points, 5 steps): 11 s on 4 vCPUs (Intel Xeon).", "Our DFT code, r²SCAN relaxation (4 atoms, 3,888 k-points, 5 steps): 9 s on 16 vCPUs (AMD EPYC).", "Our DFT code, r²SCAN single point with band energies (4 atoms, 800 k-points, bands at 301 k-points): 11 s on 4 vCPUs (AMD EPYC).", "Our DFT code, r²SCAN single point with density of states (4 atoms, 15×15×15 k-mesh): 16 s on 4 vCPUs (AMD EPYC).", "Our DFT code, r²SCAN+SOC single point with density of states (4 atoms, 15×15×15 k-mesh): 17 s on 16 vCPUs (Intel Xeon).", "Together these used 16 vCPU-minutes."]}}